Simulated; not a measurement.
{"formula": "Na2PdCl6", "space_group": "R-3", "property": "effective masses", "method": {"name": "r²SCAN+rVV10 without spin–orbit coupling or phonons, as the bare bands' conductivity masses, averaged over each edge's carriers at 300 K", "program": "The DFT code and BoltzTraP2 26.3.1"}, "notes": ["A carrier's mass is the harmonic mean over directions.", "The distance to the next band is the least at one k-point, among the states within 0.1 eV of the edge.", "Coordinates of k are in the reciprocal axes of the conventional cell.", "The remaining notes are on the crystal's structure and ground state.", "In our tests on compounds of Rh, Ir, Pd, Pt or Au with oxygen or a halogen, the gap in r²SCAN+rVV10 was typically 30 to 50% narrower than HSE06's, which may itself be too wide."], "caution": "Some of these results are doubtful; see the notes after them.", "structure": {"cell": {"a": 6.648, "c": 16.118}, "sites": [["Na", "6c", 0, 0, 0.2986], ["Pd", "3a", 0, 0, 0], ["Cl", "18f", 0.0224, 0.4106, 0.7496]], "relaxed_in": "r²SCAN+rVV10", "starting_structure": "a calculated one, made by putting other elements into a structure from the Materials Project or the Crystallography Open Database and relaxing it with the learned potential PET-OMat"}, "values": {"electron_mass_mₑ": 2.1, "electron_masses_by_direction_mₑ": {"in the ab plane": 2.7, "along c": 1.5}, "electron_density_of_states_mass_mₑ": 4.2, "effective_density_of_conduction_states_at_300_K_per_cm3": 2.2e+20, "conduction_bottom_at": "zone-boundary point k = (0, 0.5, 1)", "distance_to_the_next_conduction_band_eV": 0.26, "hole_mass_mₑ": 6.2, "hole_masses_by_direction_mₑ": {"in the ab plane": 7.8, "along c": 4.4}, "hole_density_of_states_mass_mₑ": 7.1, "effective_density_of_valence_states_at_300_K_per_cm3": 4.7e+20, "valence_top_at": "Γ", "distance_to_the_next_valence_band_eV": 0.03}, "ground_state": {"method": "r²SCAN+rVV10", "program": "dft", "energy_above_hull_meV_per_atom": 12, "magnetic_order": "none"}, "notes_on_the_results": {"notes": ["The remaining notes are on the crystal's structure and ground state.", "The crystal lies 12 meV per atom above another structure of this formula, one from Alexandria in space group P2_1/c."], "on_the_method": {"known_error": "We have no test on bands as narrow as its holes', whose masses depend strongly on the functional, and whose real carriers often hop as small polarons."}}, "run_times": {"this_property": ["r²SCAN+rVV10 single point with band energies (9 atoms, 4×4×4 k-mesh, bands at 56 k-points): 11 s on 4 vCPUs (Intel Xeon).", "r²SCAN+rVV10 single point with band energies, 4 runs (9 atoms, 4×4×4 k-mesh): from 9 s (bands at 320 k-points) to 12 s (bands at 214 k-points) on 16 vCPUs, summing to 42 s.", "BoltzTraP2, band interpolation and Boltzmann transport (9 atoms, 8 bands, 529 irreducible k-points): 12 s on 4 vCPUs (AMD EPYC).", "Together these used 13 vCPU-minutes."]}}